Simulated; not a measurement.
{"property": "adsorption energy", "adsorbate": "triazole", "adsorbate_name": "1,2,4-triazole", "adsorbate_formula": "C2H3N3", "surface": "Ru(0001), with a quarter layer of O in hcp hollows (2×2)", "series": ["Adsorption of aromatic rings on Ru(0001), with a quarter layer of O in hcp hollows (2×2), changing the ring", "Adsorption of triazole on metals with adsorbed O, changing the metal, with its usual cover of O", "Adsorption of triazole on the metals, nitrides and oxides that meet in selective deposition, changing the surface", "Adsorption of triazole on Ru(0001), changing how the surface is ended"], "definition": "The energy of the slab with one adsorbate, less those of the relaxed clean slab and the free adsorbate, so that a negative one means binding. It has no zero-point, thermal or spin–orbit term.", "method": "Plane-wave PAW DFT, with a dipole correction and Gaussian smearing of 0.2 eV, extrapolated to none. r²SCAN+rVV10 relaxed the slabs at a cutoff of 570 eV with a shifted 2×2 mesh, and their energies are single points with a shifted 3×3 mesh. rev-vdW-DF2 and vdW-DF2 each relaxed the lowest structure and its references again, with no search of its own (so a looser form may be lower in it) and with the slab scaled to its own lattice, at 510 eV (570 for vdW-DF2). The free adsorbate is in a box, at Γ with 0.01 eV of smearing. The DFT code's cutoffs are the middle of a smooth edge, and its single points have its search for lower electronic states. The slab's runs have no spin.", "slab": "The slab was cut from the bulk crystal, with 4 atomic layers. The lowest 2 are held at the bulk's places. Its cell has 64 Ru and 4 O, and one adsorbate on one side, which is 0.99 per nm².", "search": "The learned potential PET-MAD with D3 and another learned potential proposed poses from 240 starts and 48 further moves. DFT took a few steps in 10 trials, and went on to relax 3. The search was for the whole molecule, and didn't look for its reactions, whose products may lie much lower. Starts were put in contact, so a barrier may lie between the gas and a structure here.", "known_errors": "This sort of face wasn't checked against measurements. On others r²SCAN+rVV10 mostly bound small adsorbates too strongly, with mean errors of 23% for atoms, radicals and CO on bare metals, 31% for other molecules there and 41% on bare conducting compounds. Against the RPA on its own structures, on Cu, Ru, Mo and TiN, r²SCAN+rVV10 bound molecules more strongly by 0.42 eV on average (44%, in 38 cases), and atoms and radicals by 0.45 eV (12%, in 17). rev-vdW-DF2 did so by 21% and 13%. In 70 random cases, two searches that were at least as thorough as this one differed by over 0.05 eV in five (by up to 1.2 eV, or about 50%), and in a sixth only one of them found a minimum with the molecule whole. So a lower structure is missed in a few per cent or more. In 25 cases, 1.3 to 2 times the area moved the energy by 0.02 eV on average (1%), and 0.19 at most. On ten metallic faces two more held layers moved CO's and O's energies by 0.06 eV on average (2%), and by 0.13 at most.", "adsorption_energy_eV": {"r²SCAN+rVV10": -1.8, "rev-vdW-DF2": -1.61, "vdW-DF2": -1.29}, "agreement": "The 3 functionals agree on the sign. They span 0.51 eV, or 28% of r²SCAN+rVV10's value.", "log10_of_the_desorption_rate_per_s": {"about": "Only an estimate, which takes the binding energy for the barrier. Its prefactor of 1e16 per second is assumed, and could be off by two or three powers of ten. Each 0.1 eV of error in the energy is about another, and r²SCAN+rVV10 mostly binds too strongly, so the true rate is probably higher, and may lie outside the range. A reaction may come first.", "150 °C": {"r²SCAN+rVV10": -5, "range_over_the_functionals": [-5, 1]}, "300 °C": {"r²SCAN+rVV10": 0, "range_over_the_functionals": [0, 5]}}, "in_r²SCAN+rVV10": {"geometry": {"about": "A bond here is a distance within 0.4 Å of the sum of two covalent radii, or 0.3 Å with H.", "binding": "1 of its N is bonded to 1 Ru of the surface. It donates 1 hydrogen bond.", "bonds_to_the_surface": {"adsorbate N (which had bonds to 1 C and 1 N) to surface Ru": {"ang": [2.14], "bond_index_ICOBI": [0.36]}}, "hydrogen_bonds_ang": [{"adsorbate N–H···O": 1.75}], "height_of_its_lowest_N_over_the_outermost_O_ang": 0.98, "its_most_changed_bonds_free_and_adsorbed_ang": {"N–H": [[1.006, 1.028]], "C–N": [[1.359, 1.342], [1.322, 1.335], [1.345, 1.334], [1.318, 1.324]], "N–N": [[1.35, 1.355]]}, "angles_free_and_adsorbed_deg": {"at its bonded N": [[101.7], [103.2]]}, "largest_move_in_the_slab_but_for_H_ang": {"Ru": 0.08}, "shortest_distance_to_its_periodic_images_ang": 7.54}, "parts_of_the_energy_eV": {"straining_the_slab": 0.08, "straining_the_adsorbate": 0.05, "joining_the_two_in_those_shapes": -1.93}, "rVV10's_term_within_the_whole_eV": -0.39, "bader_charges_e": {"net_on_the_adsorbate's_atoms": 0.09, "at_its_closest_bonds_before_and_after": {"adsorbate N (which had bonds to 1 C and 1 N)": [-0.7, -0.78], "surface Ru": [-0.01, 0.16]}}, "dipole_of_the_free_adsorbate_debye": 2.85, "work_function_clean_and_covered_eV": [5.29, 4.75], "d_band_centre_of_the_clean_site_from_the_fermi_level_eV": {"Ru": -1.64}, "other_relaxed_structures": [{"binding": "1 of its N is bonded to 1 Ru of the surface.", "closest_bonds": ["adsorbate N (which had bonds to 2 C) to surface Ru, 2.17 Å"], "energy_from_the_same_zero_eV": -1.68}], "structure": {"about": "In Å, from the slab's nearest atom, with z along the outward normal.", "cell_ang": [[10.788, 0.0, 0.0], [-5.394, 9.343, 0.0], [0.0, 0.0, 28.0]], "adsorbate": ["C -3.64 2.08 1.83", "N -3.31 1.87 3.11", "C -2.17 1.21 3.02", "N -1.82 1.03 1.75", "N -2.77 1.59 0.95", "H -4.53 2.61 1.50", "H -1.57 0.85 3.84", "H -1.01 0.57 1.31"], "nearest_atoms_of_the_slab": ["O 0.00 0.00 0.00", "Ru -2.70 1.56 -1.19", "Ru -1.42 -0.83 -1.19", "Ru 0.01 1.65 -1.19", "Ru -5.42 1.65 -1.19", "Ru -4.13 3.87 -1.19", "O -5.39 0.00 -0.04", "O -2.70 4.67 -0.04", "Ru -3.97 -0.83 -1.17", "Ru -1.26 3.86 -1.17", "Ru -6.67 3.85 -1.17", "Ru 1.43 -0.82 -1.17"]}}, "as_the_other_functionals_relaxed_it": {"rev-vdW-DF2": {"lattice_longer_by_percent": 0.5, "bond_from_its_N_to_Ru_ang": 2.15}, "vdW-DF2": {"lattice_longer_by_percent": 3.6, "bond_from_its_N_to_Ru_ang": 2.25}}, "orbital_levels_from_the_vacuum_eV": {"about": "An empty level within 1.2 eV of the vacuum is left out.", "r²SCAN+rVV10": {"free_adsorbate": {"highest_filled": -6.96}}}, "runs_below": "They are those on the slab with its adsorbate, and any that ran out of memory. The references' had like inputs, and are left out with their warnings. The first steps were stopped after six on purpose, which the DFT code can call a failure.", "run_times": ["relaxations with a learned potential, and not DFT (76 atoms): 11 s on one shared H100.", "search for poses with the learned potential PET-MAD-S 1.6.0 and D3 (76 atoms): 640 s on 16 vCPUs (Intel Xeon).", "r²SCAN+rVV10 first steps from several poses in the DFT code, 3 runs (76 atoms): 550 to 1,045 s each on 8 vCPUs (AMD EPYC).", "r²SCAN+rVV10 relaxation, 3 runs (76 atoms): 91 to 226 s each on 8 vCPUs (AMD EPYC).", "r²SCAN+rVV10 single point, 2 runs (76 atoms): 437 to 739 s each on 8 vCPUs (AMD EPYC).", "rev-vdW-DF2 relaxation (76 atoms): 382 s on 8 vCPUs (AMD EPYC).", "rev-vdW-DF2 single point (76 atoms): 138 s on 8 vCPUs (AMD EPYC).", "vdW-DF2 relaxation (76 atoms): 394 s on 8 vCPUs (AMD EPYC).", "vdW-DF2 single point (76 atoms): 139 s on 8 vCPUs (AMD EPYC)."]}